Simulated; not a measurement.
{"series": "Ru adatoms on Rh(111), with a quarter monolayer of an adsorbate", "what_changes": "the adsorbate", "about": "These values are gathered from the members' own records, and the series may have further members that aren't given here. A pair of members is compared in the methods that have both. The methods disagree on it if two put it in opposite orders, each by more than any stated margin, and it's otherwise too close to tell if one is within that margin. Signs are counted likewise. A percentage is null where the mean size is within the margin. Agreement between methods doesn't show that they're right.", "quantities": [{"quantity": "barrier for hopping, in the easiest direction, in eV", "methods_and_checks": [{"for": ["none"], "about": "Plane-wave PAW in the DFT code. Sites and paths were searched on a learned potential that was corrected to each member's first method, and were converged in every semilocal one, while any hybrid's values are single points. A barrier for hopping is the highest saddle on the lowest route that was found from the adatom's lowest site to a copy of it, less that site's energy. On flat faces, mostly of metals, r²SCAN+rVV10's barriers have a median error of 26% against 87 measurements, which misses our mark of 20%."}, {"for": ["C", "N", "S", "I"], "about": "Plane-wave PAW in the DFT code. Sites and paths were searched on a learned potential that was corrected to each member's first method, and were converged in every semilocal one, while any hybrid's values are single points. A barrier for hopping is the highest saddle on the lowest route that was found from the adatom's lowest site to a copy of it, less that site's energy. On flat faces, mostly of metals, r²SCAN+rVV10's barriers have a median error of 26% against 87 measurements, which misses our mark of 20%. No strained, capped, alloyed or partly covered metal was among them."}], "members": [{"member": "none", "note": "Its own record lists a doubt.", "PBEsol": 0.228, "r²SCAN+rVV10": 0.14, "RPBE": 0.179}, {"member": "C", "note": "Its own record lists a doubt, and the adatom is only metastable on the surface. A rearranged structure has an adsorption energy of -7.36 eV in PBEsol. In PBEsol, r²SCAN+rVV10 and RPBE its slab has a lower, reconstructed top layer, from which any adsorption energy counts.", "PBEsol": 1.915, "r²SCAN+rVV10": 1.688, "RPBE": 1.768}, {"member": "N", "note": "Its own record lists a doubt. In PBEsol, r²SCAN+rVV10 and RPBE its slab has a lower, reconstructed top layer, from which any adsorption energy counts.", "PBEsol": 1.028}, {"member": "S", "note": "Its own record lists a doubt, and the adatom is only metastable on the surface. A rearranged structure has an adsorption energy of -5.80 eV in PBEsol. In PBEsol, r²SCAN+rVV10 and RPBE its slab has a lower, reconstructed top layer, from which any adsorption energy counts.", "PBEsol": 0.55, "r²SCAN+rVV10": 0.5, "RPBE": 0.504}, {"member": "I", "note": "Its own record lists a doubt, and the adatom is only metastable on the surface.", "PBEsol": 0.217, "r²SCAN+rVV10": 0.315, "RPBE": 0.382}], "agreement": {"margin": 0.02, "all methods": {"on_each_member's_sign": {"agree": 4, "disagree": 0}, "on_each_pair's_order": {"agree": 5, "disagree": 0, "too_close_to_tell": 1}}, "r²SCAN+rVV10 against PBEsol": {"on_each_member's_sign": {"agree": 4, "disagree": 0}, "on_each_pair's_order": {"agree": 5, "disagree": 0, "too_close_to_tell": 1}, "mean_difference": -0.0668, "mean_absolute_difference_as_percent_of_the_mean_size": 15.9, "mean_absolute_difference_in_changes_between_members_as_percent_of_their_mean_size": 18.7}, "RPBE against PBEsol": {"on_each_member's_sign": {"agree": 4, "disagree": 0}, "on_each_pair's_order": {"agree": 5, "disagree": 0, "too_close_to_tell": 1}, "mean_difference": -0.0193, "mean_absolute_difference_as_percent_of_the_mean_size": 14.0, "mean_absolute_difference_in_changes_between_members_as_percent_of_their_mean_size": 17.3}}}, {"quantity": "adsorption energy, in eV", "methods_and_checks": ["Plane-wave PAW in the DFT code. Sites and paths were searched on a learned potential that was corrected to each member's first method, and were converged in every semilocal one, while any hybrid's values are single points. An adsorption energy is from the clean slab and the free atom, and is negative where the atom binds. Against 26 measured adsorption energies of metal atoms, nearly all on metals, r²SCAN+rVV10's median error is 26% (0.53 eV; always guessing the measured median gives 15%), and it binds too strongly in 21. That misses our mark of 10%."], "members": [{"member": "none", "note": "Its own record lists a doubt.", "PBEsol": -5.356, "r²SCAN+rVV10": -4.591, "RPBE": -3.979}, {"member": "C", "note": "Its own record lists a doubt, and the adatom is only metastable on the surface. A rearranged structure has an adsorption energy of -7.36 eV in PBEsol. In PBEsol, r²SCAN+rVV10 and RPBE its slab has a lower, reconstructed top layer, from which any adsorption energy counts.", "PBEsol": -7.117, "r²SCAN+rVV10": -5.997, "RPBE": -5.497}, {"member": "N", "note": "Its own record lists a doubt. In PBEsol, r²SCAN+rVV10 and RPBE its slab has a lower, reconstructed top layer, from which any adsorption energy counts.", "PBEsol": -6.209, "r²SCAN+rVV10": -5.129, "RPBE": -4.61}, {"member": "O", "note": "Its own record lists a doubt, and the adatom is only metastable on the surface. A rearranged structure has an adsorption energy of -6.37 eV in PBEsol.", "PBEsol": -5.989, "r²SCAN+rVV10": -4.984, "RPBE": -4.961}, {"member": "S", "note": "Its own record lists a doubt, and the adatom is only metastable on the surface. A rearranged structure has an adsorption energy of -5.80 eV in PBEsol. In PBEsol, r²SCAN+rVV10 and RPBE its slab has a lower, reconstructed top layer, from which any adsorption energy counts.", "PBEsol": -5.659, "r²SCAN+rVV10": -4.844, "RPBE": -4.112}, {"member": "Cl", "note": "Its own record lists a doubt, and the adatom is only metastable on the surface.", "PBEsol": -5.727, "r²SCAN+rVV10": -4.799, "RPBE": -4.428}, {"member": "I", "note": "Its own record lists a doubt, and the adatom is only metastable on the surface.", "PBEsol": -5.547, "r²SCAN+rVV10": -4.595, "RPBE": -3.994}], "agreement": {"margin": 0.02, "all methods": {"on_each_member's_sign": {"agree": 7, "disagree": 0}, "on_each_pair's_order": {"agree": 18, "disagree": 2, "too_close_to_tell": 1}}, "r²SCAN+rVV10 against PBEsol": {"on_each_member's_sign": {"agree": 7, "disagree": 0}, "on_each_pair's_order": {"agree": 19, "disagree": 1, "too_close_to_tell": 1}, "mean_difference": 0.952, "mean_absolute_difference_as_percent_of_the_mean_size": 16.0, "mean_absolute_difference_in_changes_between_members_as_percent_of_their_mean_size": 24.1}, "RPBE against PBEsol": {"on_each_member's_sign": {"agree": 7, "disagree": 0}, "on_each_pair's_order": {"agree": 19, "disagree": 1, "too_close_to_tell": 1}, "mean_difference": 1.43, "mean_absolute_difference_as_percent_of_the_mean_size": 24.1, "mean_absolute_difference_in_changes_between_members_as_percent_of_their_mean_size": 36.8}}}]}